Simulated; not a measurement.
{"formula": "CsTmP4O12·6H2O", "space_group": "C2/c", "property": "band gap under pressure", "method": {"name": "r²SCAN, from cells of slightly less and more volume with the shape and atoms relaxed, at 0 K", "program": "our DFT code", "known_error": "In our tests of r²SCAN on nine mostly stiff crystals without moments, the gap's dE/d ln V was on average 1.0 eV from the measured one and its dE/dP 7 meV per GPa, though a soft crystal's error per GPa can be many times that; none of those tests used our PAW files with 4f in the core."}, "notes": ["With 4f held in the core, the band edges are those of the other electrons, and the real crystal may have a 4f level between them.", "The remaining notes are on the crystal's structure and ground state.", "Tm is calculated as trivalent, with its 4f electrons held in the core, so their moment and levels are left out. Its PAW file is pslibrary's, regenerated with an added f projector that was set by agreement with VASP.", "Tm's empty 4f level may really lie below the conduction band, and narrow the gap.", "The gap in r²SCAN is usually too narrow, unless a real 4f level lies inside it."], "structure": {"cell": {"a": 8.629, "b": 12.188, "c": 15.049, "beta": 90.93}, "sites": [["Cs", "4e", 0, 0.0414, 0.25], ["Tm", "4e", 0, 0.3945, 0.25], ["H", "8f", 0.0498, 0.2268, 0.1058], ["H", "8f", 0.0278, 0.1962, 0.6066], ["H", "8f", 0.0956, 0.1311, 0.948], ["H", "8f", 0.1311, 0.2491, 0.3915], ["H", "8f", 0.1944, 0.1862, 0.8173], ["H", "8f", 0.2187, 0.2417, 0.7224], ["P", "8f", 0.1236, 0.4121, 0.5858], ["P", "8f", 0.2066, 0.4639, 0.9254], ["O", "8f", 0.0301, 0.2737, 0.369], ["O", "8f", 0.0503, 0.4011, 0.9525], ["O", "8f", 0.0564, 0.1435, 0.8874], ["O", "8f", 0.1353, 0.4965, 0.1513], ["O", "8f", 0.1608, 0.1119, 0.0607], ["O", "8f", 0.1753, 0.3004, 0.6143], ["O", "8f", 0.1837, 0.4833, 0.3369], ["O", "8f", 0.2186, 0.4403, 0.499], ["O", "8f", 0.2278, 0.2925, 0.2273]], "relaxed_in": "r²SCAN", "starting_structure": "a measured one from the Crystallography Open Database"}, "values": {"gap_slope_with_pressure_meV_per_GPa": 119, "gap_slope_with_log_volume_eV": -3.47, "least_direct_gap_slope_with_log_volume_eV": -3.69, "hydrostatic_bulk_modulus_GPa": 29.2}, "ground_state": {"method": "r²SCAN", "program": "our DFT code", "energy_above_hull_meV_per_atom": 29, "band_gap_eV": 6.25, "magnetic_order_without_4f_moments": "none"}, "notes_on_the_results": {"notes": ["With 2% less and more volume (steps of 0.02 in ln V), and the shape and atoms relaxed, the pressure changes by +0.63 and −0.54 GPa, which is a bulk modulus of 29.2 GPa. Each 1% of volume changes a by 0.31%, b by 0.57% and c by 0.12%, and the angles too.", "The r²SCAN gap changes by +68 meV when squeezed and by −71 meV when stretched, so dE/d ln V is −3.47 eV and dE/dP is 118.8 meV per GPa.", "The least direct gap changes by +73 meV when squeezed and by −75 meV when stretched, so its dE/d ln V is −3.69 eV and its dE/dP is 126.5 meV per GPa."]}, "run_times": {"this_property": ["Our DFT code, r²SCAN relaxation in a fixed cell, 7 runs (72 atoms, 60 k-points): from 57 s to 3.4 min (both of those: 9 steps) on 16 vCPUs, summing to 11 min.", "Our DFT code, r²SCAN single point with band energies, 3 runs (72 atoms, 16 k-points, bands at 33 k-points): 21 to 79 s each on 16 vCPUs, summing to 2.4 min.", "Together these used 3.6 vCPU-hours."]}}